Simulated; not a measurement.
{"step": "MeCpH* → (MeCp)* + H*", "abbreviations": {"MeCpH": "1-methylcyclopentadiene, C6H8", "MeCp": "methylcyclopentadienyl, C6H7"}, "face": "Rh(211)", "about": "Part of a network of reactions for the thermal atomic layer deposition of Rh on itself. The slab was cut from the crystal at rev-vdW-DF2's lattice (a = 3.811 Å), and is 8.4 Å thick, with its lowest 50% of atoms held. It has (111) terraces three atoms wide, between (100) steps. In rev-vdW-DF2's tests of this slab with Cl, CO and an adatom, a finer k-mesh than the energies' moved an energy of adsorption by up to 0.02 eV (1.3%), a wider cell (where the site was the same) by 0.006 eV (0.4%), and more held layers by 0.03 eV (1.7%), where the percentages are of those energies' mean size. The clean slab has no moment in rev-vdW-DF2, but r²SCAN+rVV10 has a magnetic state that is 2 meV an atom lower, which isn't used.", "method": "Plane-wave PAW DFT in our DFT code. rev-vdW-DF2 made the structures and vibrations, from starts that learned potentials proposed, and r²SCAN+rVV10, optB88-vdW and RPBE are single points on those structures. optB88-vdW is close kin to rev-vdW-DF2, so their agreement shows little, and RPBE has no dispersion, so it binds large fragments too weakly. A star marks what is adsorbed. Each fragment is alone in its cell on a clean face, where a film that grows is crowded and rough. Energies are electronic, with no zero-point energy unless they say so. The slab is Rh72, with its lowest 36 atoms held, in a cell of 1.07 nm² by 25 Å, with a dipole correction. Its k-mesh is 2×2 shifted for structures and 3×3 for energies, which are extrapolated from a Gaussian smearing of 0.2 eV. Each energy had a search for lower electronic states. rev-vdW-DF2's also tested for a magnet, and the other methods have spin only where it found one. Wavenumbers are with the slab held still, so by the reduced mass the stretch of a bond to one of its atoms is too low, by up to about half where that atom is much the lighter. Reactants and products are each at their lowest found, and apart, from runs that aren't among those timed here. Free molecules and solids were relaxed in rev-vdW-DF2 too, in cells and meshes of their own, and each method has one cutoff for them and the slab. Atoms count as bonded within 1.22 times the sum of their covalent radii plus 0.1 Å, and hollows of different stacking aren't told apart.", "search": "The learned potential PET-MAD began 18 scans and 40 guesses with the bonds half made, and refined the lowest, which it also tried at 24 other places. Another learned potential climbed from 32 copies of the lowest tops. DFT tried 4 of the lowest paths, and a lower one may exist. Moves between sites and conformers are taken to be faster than the step. One calculator jumped between all these structures, which is the likely cause of any warning on its trajectory's energy.", "known_errors": ["Against 15 barriers of small molecules on Ru, Rh, Ir and NiAl, derived from measurements (three are those of functionals that match molecular beams, one of them RPBE), the mean absolute error was 0.41 eV (46% of the mean size) in rev-vdW-DF2, 0.50 (55%) in r²SCAN+rVV10, 0.35 (39%) in optB88-vdW and 0.16 (18%) in RPBE. On average rev-vdW-DF2 put the 7 from the gas 0.56 eV (77%) too low, the 5 splittings on the surface 0.29 eV (31%) too low and the 3 recombinations 0.28 eV (22%) too high. In rev-vdW-DF2, 29 differences between them of over 0.2 eV (0.87 on average) were 58% off, and 86% had the right sign. So rev-vdW-DF2 missed our pass mark (0.2 eV and 25%, with differences under 50% off and 85% right in sign). RPBE met it. Trends between faces are barely tested. No measured case had a halogen, a precursor or a large ligand, or was on Mo or a silicide.", "A random 162 steps were searched again on PET-MAD alone, about three times as hard and from another seed. In rev-vdW-DF2 its top was over 0.1 eV lower (about 14% of a typical barrier) in 24, and that much higher in 11. Only 10 of the lower ones were converged saddles that lead to the products, and those were at most 0.5 eV lower.", "As a test of the program alone, VASP made r²SCAN+rVV10 single points on the same structures for 1099 steps of smaller fragments without spin. Its barriers differed from our DFT code's by a mean 0.004 eV (0.6% of their mean size), and by at most 0.03."], "outcome": "The top is a saddle that was converged on DFT's forces, with a negative curvature along its mode. DFT relaxations from its two sides gave the structures before and after it. Those could stop at 0.05 eV/Å, so either may be a shelf and no true minimum.", "top_above_the_reactants_eV": {"rev-vdW-DF2": 0.62, "r²SCAN+rVV10": 0.6, "optB88-vdW": 0.72, "RPBE": 0.78, "range": "0.18 eV, 26% of their mean size (0.12 eV without RPBE)"}, "top_above_the_free_molecule_eV": {"rev-vdW-DF2": -2.27, "r²SCAN+rVV10": -2.65, "optB88-vdW": -2.11, "RPBE": -0.62, "range": "2.03 eV, 106% of their mean size (0.54 eV without RPBE)", "signs": "agree"}, "reaction_energy_eV": {"rev-vdW-DF2": -0.28, "r²SCAN+rVV10": -0.34, "optB88-vdW": -0.21, "RPBE": -0.2, "range": "0.14 eV, 54% of their mean size (0.13 eV without RPBE)", "signs": "agree"}, "rates": {"about": "By transition-state theory, at kT/h over the highest in free energy of the top and the two sides, with no tunnelling, diffusion or count of equivalent paths. Where two fragments meet, a constant is per site, and is to be multiplied by both coverages. The adsorbate's atoms vibrate harmonically on a rigid slab, with imaginary modes and those under 50 cm⁻¹ raised to that, which understates the entropy of what is loosely bound.", "°C": [200, 300, 400], "forward": {"rev-vdW-DF2_zero_point_change_to_the_top_eV": -0.14, "rev-vdW-DF2_prefactor_over_the_top_at_300_°C_per_s": "4.8e+12", "log10_rate_constant_per_s": {"rev-vdW-DF2": [7.6, 8.5, 9.2], "r²SCAN+rVV10": [7.7, 8.6, 9.3], "optB88-vdW": [6.5, 7.6, 8.5], "RPBE": [5.8, 7.1, 8.0], "range": [1.9, 1.5, 1.3], "range_without_RPBE": [1.2, 1.0, 0.8]}}, "backward": {"rev-vdW-DF2_zero_point_change_to_the_top_eV": -0.01, "rev-vdW-DF2_prefactor_over_the_top_at_300_°C_per_s": "3.9e+12", "log10_rate_constant_per_s": {"rev-vdW-DF2": [3.1, 4.8, 6.0], "r²SCAN+rVV10": [2.6, 4.4, 5.6], "optB88-vdW": [2.8, 4.5, 5.7], "RPBE": [2.2, 4.0, 5.3], "range": [0.9, 0.8, 0.7], "range_without_RPBE": [0.5, 0.4, 0.4]}}, "from_the_gas": {"about": "Of an ideal gas that is trapped at every collision, and then either leaves or takes this step, on 15 sites a nm².", "collisions_per_site_and_s_at_10_Pa": [9000.0, 8200.0, 7600.0], "log10_chance_per_collision": {"rev-vdW-DF2": [0.0, 0.0, 0.0], "r²SCAN+rVV10": [0.0, 0.0, 0.0], "optB88-vdW": [0.0, 0.0, 0.0], "RPBE": [0.0, -0.1, -0.5], "range": [0.0, 0.1, 0.5], "range_without_RPBE": [0.0, 0.0, 0.0]}}}, "in_rev-vdW-DF2": {"apart": {"MeCpH*": "C to 1 Rh (×4)", "(MeCp)*": "C to 1 Rh (×5)", "H*": "H to 2 Rh"}, "along_the_path": {"before": {"eV_against_the_top_on_the_structures_mesh": -0.17, "parting_C12–H14_Å": 1.15, "bonded": "C to 1 Rh (×5)"}, "top": {"eV_against_the_top_on_the_structures_mesh": 0.0, "parting_C12–H14_Å": 1.55, "bonded": "C to 1 Rh (×5); H to 1 Rh"}, "after": {"eV_against_the_top_on_the_structures_mesh": -0.74, "parting_C12–H14_Å": 2.74, "bonded": "C to 1 Rh (×5); H to 2 Rh"}}, "at_the_top": {"bonds_to_the_slab_Å": {"C5–Rh(s)": [2.17], "C6–Rh(s)": [2.17], "C8–Rh(s)": [2.17], "C10–Rh(s)": [2.17], "C12–Rh(s)": [2.25], "H14–Rh(s)": [1.64]}, "own_bonds_Å": {"C1–C5": 1.5, "C5–C6": 1.48, "C6–C8": 1.48, "C8–C10": 1.43, "C5–C12": 1.46, "C10–C12": 1.49}, "bader_charge_e": -0.09, "bader_charges_e": {"C1": 0.03, "C5": -0.06, "C6": -0.09, "C8": -0.09, "C10": -0.09, "C12": -0.06}, "work_function_eV": {"clean": 5.15, "with_it": 4.22}, "d_band_centre_of_the_bonded_atoms_when_clean_eV": -1.69, "largest_move_of_a_slab_atom_Å": 0.13, "wavenumbers_cm-1": "815i 85 112 124 190 226 305 325 359 381 482 576 622 639 741 763 778 844 872 915 950 969 991 1027 1048 1130 1190 1245 1291 1323 1353 1367 1407 1420 1837 2891 2944 2981 3020 3028 3077 3099", "structure_Å": "C1 0.00 0.00 2.51; H2 -0.17 1.09 2.57; H3 -0.05 -0.41 3.54; H4 -0.83 -0.45 1.94; C5 1.33 -0.33 1.89; C6 1.68 -1.73 1.57; H7 0.99 -2.54 1.86; C8 3.13 -1.87 1.84; H9 3.59 -2.82 2.11; C10 3.69 -0.58 2.14; H11 4.64 -0.40 2.65; C12 2.56 0.39 2.20; H13 2.56 1.18 2.96; H14 2.79 1.55 1.19; Rh(s) 1.88 0.74 0.09; Rh(s) 1.56 -1.86 -0.59; Rh(s) 4.02 -1.03 0.05"}}, "notes": ["No barrier was sought between the gas and its adsorbed state."], "run_times": ["a search for a fragment's poses with the learned potential PET-MAD (86 atoms): 268 s on 16 vCPUs (AMD EPYC).", "a search for a step's saddles with the learned potential PET-MAD (86 atoms): 400 s on 16 vCPUs (AMD EPYC).", "rev-vdW-DF2 search for a saddle and its ends in our DFT code, with the learned potential PET-MAD choosing the steps, 2 runs (86 atoms): 433 to 710 s each on 16 vCPUs (AMD EPYC).", "rev-vdW-DF2 relaxation of a slab in our DFT code (72 atoms): 34 s on 16 vCPUs (AMD EPYC).", "rev-vdW-DF2 single point on a slab in our DFT code, with a search for lower electronic states, 3 runs (72 to 86 atoms): 25 to 363 s each on 16 vCPUs (AMD EPYC).", "r²SCAN+rVV10 single point on a slab in our DFT code, with a search for lower electronic states, 2 runs (72 to 86 atoms): 122 to 151 s each on 16 vCPUs (AMD EPYC).", "optB88-vdW single point on a slab in our DFT code, with a search for lower electronic states, 2 runs (72 to 86 atoms): 38 to 52 s each on 16 vCPUs (AMD EPYC).", "RPBE single point on a slab in our DFT code, with a search for lower electronic states, 2 runs (72 to 86 atoms): 29 to 36 s each on 16 vCPUs (AMD EPYC).", "searches for saddles and their ends with a learned potential, and not DFT (86 atoms): 26 s on one shared H100.", "rev-vdW-DF2 force constants of an adsorbate by finite differences in our DFT code, 3 runs (86 atoms): 448 to 472 s each on 16 vCPUs (AMD EPYC)."]}